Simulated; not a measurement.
{"material": "amorphous ZrO₂", "defect": "B in place of Zr", "method": "These results are calculated by density functional theory, in the hybrid HSE06 unless a key names another functional. The film is modelled by 6 periodic cells, with no surface, which were chosen from 12 for a low energy and a wide gap. First the learned potential PET-MAD-S 1.6 quenched them from the melt at about 70 K/ps, with springs to keep hot anions from pairing. r²SCAN then aged each by keeping whichever of over 100 local disturbances lowered it, and r²SCAN+rVV10 relaxed it to zero stress. Plain r²SCAN then relaxed its atoms once more. Each site is a random Zr atom of a cell. The film only relaxes about the defect, and isn't melted or annealed with it, so an impurity that was there during growth may be bonded otherwise. Our plane-wave PAW DFT code relaxed each charge at fixed volume and spin, first in r²SCAN (500 eV) from distorted starts and from the neighbouring charges' structures, and then in HSE06 (450 eV) from the best of those, at Γ. Spin–orbit coupling and zero-point motion are left out. Charged cells have Kumagai and Oba's correction, and vertical levels that of Gake et al., both in our own code, with the film's dielectric constants from perturbation theory in r²SCAN, at Γ in one to three of its cells.", "known_error": "In our tests, mostly on vacancies, H and main-group guests in oxides and nitrides, a site's thermodynamic level in HSE06 moved by 0.05 eV in VASP at the same structures (root mean square), by 0.2 in a cell four times as large, and by 0.2 with 60% more starts, which moved a mean of six sites by 0.1. Most hardly moved, and a few by 1 eV or more. Those starts moved HSE06's vertical levels by 0.4 eV, and formation energies in both HSE06 and r²SCAN by 0.2, apart from two sites in Si₃N₄. Where we compared them, HSE06's gaps of such cells lay from about 1.5 eV under measured ones (SiO₂ and AlN) to about 1 over (Nb₂O₅), so whether a level near an edge is in a real film's gap isn't settled.", "check_against_measurements": "In HSE06, eleven vertical levels in amorphous oxides were 0.9 eV from measured absorption, photoemission and detrapping energies (root mean square), which misses our bar of 0.6, though an absorption also has the attraction that these leave out. The error in a change was 1.2 eV, against 2.1 for predicting none. HSE06's thermodynamic levels in two silicate glasses failed against redox potentials in melts: under 80% of pairs were in order, and changes were worse than predicting none. A melt compensates each charge and these cells don't, and the errors follow the defect's charge, by about 1 eV for each unit.", "definitions": "A level is the Fermi level at which two relaxed charges are equal in energy, whatever barrier lies between them. A vertical level keeps the atoms of its first charge, and has no attraction between electron and hole. Each method's edges are its own highest filled and lowest empty levels of the same cell with nothing added. They can be tail states, and they and the film's own traps can lie on the miscoordinated atoms that a fast quench leaves. U is the level at which a charge gains an electron less that at which it loses one. It is given only at sites where every carrier is on or beside the defect, and the spin on the B changes in both steps with no bond between anions made or broken, so its mean needn't be the difference of the mean levels. A carrier counts as spread if under about half of it lies in a sphere of 15 atoms' volume. So small a cell can't hold a shallow, hydrogen-like state. A state with no unpaired electron is spin-restricted. Each method has its own state of each charge, which is the lowest that it found, except that one with a spread carrier has to be 0.7 eV lower to count, and one with a carrier trapped elsewhere 0.5 eV. Charges that weren't tried can be lower, as the film itself can trap further carriers. A bond is any contact within 0.45 Å of the covalent radii's sum that no third atom bridges at over 80°. Formation energies have the Fermi level at the method's own valence edge, and exchange atoms with α-rhombohedral B and ω-Zr. They leave out what the glass itself gained, where undoing the defect shows a gain. If the B held all the change, its formal valence would be the charge plus 4. An atom's spin or share is that in its Voronoi cell.", "charges_tried": ["0", "−1"], "site": "1 of 6", "place_angstrom": [6.19, 6.28, 2.16], "bonds_of_the_Zr_that_was_there_in_r2scan": "O at 2.05, O at 2.08, O at 2.11, O at 2.15, O at 2.19, O at 2.30, O at 2.43 Å", "the_host_cells_atoms_by_number_of_bonds_in_r2scan": {"O": {"2": 1, "3": 48, "4": 23}, "Zr": {"5": 1, "6": 12, "7": 23}}, "structure_before_relaxing_made_from_the_r2scan_host": {"lattice_angstrom": [[10.781, -0.243, 0.271], [-0.239, 11.402, 0.036], [0.272, 0.034, 10.858]], "positions_angstrom": {"O1": [11.08, 0.84, 10.55], "O2": [0.97, 1.37, 7.25], "O3": [10.12, 6.13, 8.56], "O4": [5.57, 4.63, 1.1], "O5": [1.54, 9.35, 1.35], "O6": [9.0, 8.12, 9.72], "O7": [5.75, 11.24, 7.45], "O8": [2.54, 5.81, 5.42], "O9": [9.94, 6.13, 0.72], "O10": [10.01, 3.56, 1.99], "O11": [0.52, 10.02, 9.43], "O12": [8.1, 4.27, 5.64], "O13": [11.04, 8.69, 3.85], "O14": [5.45, 4.95, 3.89], "O15": [10.36, 9.97, 7.36], "O16": [4.99, 7.62, 0.93], "O17": [-0.52, 7.84, 6.15], "O18": [5.62, 1.86, 1.36], "O19": [8.41, 4.07, 10.84], "O20": [6.07, 11.73, 3.92], "O21": [2.15, 5.17, 8.2], "O22": [10.06, 2.67, 4.63], "O23": [7.68, 6.67, 6.72], "O24": [0.89, 3.88, 10.21], "O25": [4.41, 1.62, 6.08], "O26": [2.54, 5.73, 0.32], "O27": [3.29, 10.88, 4.7], "O28": [9.12, -0.2, 4.6], "O29": [1.23, 0.35, 2.14], "O30": [2.76, -0.11, 10.47], "O31": [3.28, 3.02, 0.6], "O32": [5.83, 7.79, 3.59], "O33": [5.27, 1.02, 9.83], "O34": [-0.43, 5.56, 4.37], "O35": [0.93, 6.89, 2.11], "O36": [8.14, 5.87, 2.97], "O37": [4.39, 6.22, 8.71], "O38": [1.71, 8.08, 8.19], "O39": [9.53, 9.22, 1.45], "O40": [6.79, 6.54, 9.44], "O41": [3.18, 8.34, 5.77], "O42": [7.19, 1.91, 5.92], "O43": [7.02, 2.24, 8.62], "O44": [8.09, 4.61, 8.17], "O45": [1.83, 4.36, 2.76], "O46": [7.95, 9.43, 6.35], "O47": [5.34, 3.95, 9.29], "O48": [3.11, 2.7, 8.68], "O49": [8.62, 0.52, 7.54], "O50": [9.14, 12.41, 2.06], "O51": [3.34, 8.42, 10.37], "O52": [5.46, 3.86, 6.73], "O53": [7.6, 7.27, 0.99], "O54": [1.35, 13.51, 4.16], "O55": [4.26, 8.84, 8.1], "O56": [7.71, 1.47, 0.09], "O57": [8.6, 8.17, 4.15], "O58": [2.2, 3.26, 6.22], "O59": [4.01, -0.4, 2.04], "O60": [6.9, -1.09, 1.78], "O61": [2.76, 11.06, 7.49], "O62": [4.19, 2.66, 3.62], "O63": [8.66, 10.75, 9.94], "O64": [9.89, 2.33, 8.91], "O65": [3.8, 6.16, 2.57], "O66": [6.35, 9.64, 9.93], "O67": [5.17, 6.74, 6.21], "O68": [7.3, 2.79, 3.3], "O69": [0.91, -0.24, 4.74], "O70": [3.38, 8.62, 3.16], "O71": [10.54, 3.9, 6.92], "O72": [5.75, 9.67, 5.21], "Zr73": [4.95, 2.17, 7.93], "Zr74": [7.76, 9.18, 0.33], "Zr75": [7.16, 0.15, 9.12], "Zr76": [3.02, 6.83, 7.28], "Zr77": [8.75, 6.02, 10.06], "Zr78": [9.77, 7.43, 2.54], "Zr79": [0.27, 10.77, 0.55], "Zr80": [10.62, 0.96, 3.77], "Zr81": [2.57, 9.82, 9.11], "Zr82": [2.13, -1.22, 3.24], "Zr83": [5.73, 3.05, 4.8], "Zr84": [5.13, 9.99, 3.16], "Zr85": [10.4, 0.12, 8.64], "Zr86": [6.22, 5.5, 7.68], "Zr87": [3.86, 4.08, 2.33], "Zr88": [1.07, 3.33, 8.03], "Zr89": [9.64, 2.4, 0.26], "Zr90": [5.27, 7.92, 9.79], "Zr91": [7.38, -0.11, 5.74], "Zr92": [3.96, 6.89, 4.46], "Zr93": [7.01, 7.96, 5.35], "Zr94": [8.51, 2.8, 7.26], "Zr95": [2.76, 7.63, 1.37], "Zr96": [10.51, 8.19, 8.39], "Zr97": [3.4, 4.5, 9.7], "Zr98": [1.14, 4.1, 4.72], "Zr99": [0.68, 5.1, 1.08], "Zr100": [4.07, 1.07, 11.47], "Zr101": [4.12, 10.05, 6.43], "Zr102": [8.82, 4.11, 3.72], "Zr103": [6.63, 3.13, 10.69], "Zr104": [2.4, 1.22, 5.74], "Zr105": [7.3, 1.0, 2.21], "Zr106": [9.49, 5.68, 6.56], "Zr107": [9.9, 9.42, 5.4], "B108": [6.19, 6.28, 2.16]}}, "gap_in_hse06_ev": 5.28, "gap_in_r2scan_ev": 4.11, "levels": [{"charges": "0/−1", "above_valence_edge_in_hse06_ev": 1.2, "below_conduction_edge_in_hse06_ev": 4.08, "above_valence_edge_in_r2scan_ev": 0.55, "notes_on_hse06": ["Here a carrier lies mainly on the film's atoms beyond the defect's first neighbours at charge 0, in a trap that the film has anyway or that the defect made."]}], "states_in_hse06": [{"charge": "0", "unpaired_electrons": 1, "carriers": "some trapped elsewhere in the film", "lowest_of_the_charges_tried_at_fermi_levels": "below 1.20 eV", "formation_energy_in_r2scan_ev": 6.47, "bonds_of_the_added_B": "O at 1.39, O at 1.39, O at 1.39 Å", "atoms_with_most_spin": [{"atom": "O45", "spin": 0.8, "from_the_added_atom_angstrom": 4.8, "bonds": "Zr at 2.19, Zr at 2.22, Zr at 2.56 Å"}, {"atom": "O65", "spin": 0.16, "from_the_added_atom_angstrom": 3.1, "bonds": "Zr at 2.01, Zr at 2.07, Zr at 2.13 Å"}], "other_minima": [{"uncorrected_energy_over_this_in_hse06_ev": 1.17, "unpaired_electrons": 1, "carriers": "on or beside the defect"}], "unpaired_electrons_tried_in_either_method": [1], "starts": {"HSE06": 3, "r²SCAN": 12}, "largest_force_ev_per_angstrom": 0.035, "relaxed_positions_of_atoms_that_moved_over_0.15_angstrom": {"O4": [5.77, 5.0, 1.02], "O5": [1.42, 9.25, 1.36], "O9": [9.95, 6.22, 0.52], "O13": [11.16, 8.67, 3.98], "O14": [5.24, 4.88, 4.04], "O16": [4.89, 7.2, 0.72], "O18": [5.62, 2.16, 1.34], "O23": [7.68, 6.61, 6.53], "O26": [2.38, 5.82, 0.13], "O28": [9.2, -0.13, 4.73], "O32": [5.77, 7.94, 3.63], "O34": [-0.26, 5.53, 4.55], "O36": [8.78, 5.96, 2.99], "O40": [6.77, 6.63, 9.22], "O41": [3.27, 8.29, 5.66], "O45": [2.02, 4.29, 2.76], "O51": [3.44, 8.58, 10.43], "O53": [7.2, 7.0, 0.79], "O57": [8.66, 8.33, 4.14], "O65": [3.45, 6.01, 2.58], "O70": [3.41, 8.63, 2.99], "Zr78": [9.95, 7.52, 2.65], "Zr87": [4.18, 4.09, 2.32], "Zr90": [5.21, 7.94, 9.6], "Zr92": [4.13, 6.8, 4.31], "Zr99": [0.54, 5.2, 0.88], "B108": [5.98, 6.36, 0.91]}}, {"charge": "−1", "unpaired_electrons": 0, "lowest_of_the_charges_tried_at_fermi_levels": "above 1.20 eV", "formation_energy_in_r2scan_ev": 7.01, "correction_included_in_hse06_ev": 0.32, "bonds_of_the_added_B": "O at 1.39, O at 1.39, O at 1.39 Å", "unpaired_electrons_tried_in_either_method": [0], "starts": {"HSE06": 2, "r²SCAN": 8}, "largest_force_ev_per_angstrom": 0.017, "relaxed_positions_of_atoms_that_moved_over_0.15_angstrom": {"O4": [5.71, 4.99, 1.01], "O13": [11.15, 8.65, 3.98], "O14": [5.18, 4.89, 4.06], "O16": [4.93, 7.23, 0.69], "O18": [5.63, 2.04, 1.35], "O22": [10.18, 2.74, 4.51], "O23": [7.71, 6.61, 6.53], "O26": [2.44, 5.78, 0.18], "O28": [9.19, -0.13, 4.75], "O31": [3.41, 3.13, 0.54], "O32": [5.79, 7.98, 3.64], "O34": [-0.24, 5.51, 4.55], "O36": [8.75, 5.96, 3.05], "O40": [6.78, 6.64, 9.22], "O51": [3.45, 8.58, 10.42], "O53": [7.23, 6.95, 0.81], "O57": [8.67, 8.34, 4.15], "O65": [3.57, 6.16, 2.57], "O70": [3.42, 8.67, 3.01], "O71": [10.44, 3.8, 7.01], "Zr78": [9.94, 7.48, 2.66], "Zr90": [5.22, 7.94, 9.59], "Zr92": [4.15, 6.83, 4.32], "B108": [5.98, 6.34, 0.9]}}]}